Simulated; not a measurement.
{"formula": "La6PtS5", "space_group": "C2/m", "property": "band gap", "method": {"name": "HSE06, without phonons or spin–orbit coupling, but for the values that name the coupling", "program": "dft", "known_error": "In our tests HSE06 closed several narrow gaps, of up to 0.3 eV, and an optical one of 0.75 eV. A zero can also be false where the real crystal has a lower symmetry."}, "notes": ["The calculation keeps the crystal's symmetry, so it could miss a gap that needs orbitals or charges to order, or atoms to pair."], "values": {"band_gap_eV": 0.0, "band_gap_with_spin_orbit_eV": 0.0}, "structure": {"cell": {"a": 7.247, "b": 12.512, "c": 7.229, "beta": 109.54}, "sites": [["La", "4i", 0.2512, 0, 0.7482], ["La", "8j", 0.2499, 0.3326, 0.7501], ["Pt", "2a", 0, 0, 0], ["S", "2d", 0, 0.5, 0.5], ["S", "4g", 0, 0.3338, 0], ["S", "4h", 0, 0.1683, 0.5]], "relaxed_in": "r²SCAN+rVV10", "starting_structure": "a calculated one from the Alexandria database"}, "ground_state": {"method": "r²SCAN+rVV10", "program": "dft", "energy_above_hull_meV_per_atom": 21, "band_gap_eV": 0.0, "band_gap_with_spin_orbit_eV": 0.0, "magnetic_order": "none"}, "notes_on_the_results": {"notes": ["When HSE06 is made self-consistent with spin–orbit coupling, there is still no gap."]}, "run_times": {"this_property": ["HSE06 single point with band energies (12 atoms, 60 k-points, bands at 11 k-points): 45 s on 16 vCPUs (AMD EPYC).", "HSE06 single point (12 atoms, 60 k-points): 26 s on 16 vCPUs (AMD EPYC).", "r²SCAN+SOC single point with band energies (12 atoms, 100 k-points, with a search for the band edges over many further k-points): 34 s on 16 vCPUs (AMD EPYC).", "HSE06+SOC single point with band energies (12 atoms, 60 k-points, bands at 1 k-point): 3.1 min on 32 vCPUs (AMD EPYC).", "r²SCAN single point (12 atoms, 36 k-points): 10 s on 4 vCPUs (AMD EPYC).", "r²SCAN single point (12 atoms, 288 k-points): 15 s on 16 vCPUs (AMD EPYC).", "r²SCAN single point with band energies (12 atoms, 160 k-points, bands at 241 k-points): 32 s on 16 vCPUs (Intel Xeon).", "Together these used 2.3 vCPU-hours."]}}